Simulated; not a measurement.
{"formula": "Ir2SnSi2", "space_group": "I4/mmm", "property": "band gap", "method": {"name": "HSE06, without phonons or spin–orbit coupling", "program": "dft", "known_error": "In our tests HSE06 closed several narrow gaps, of up to 0.3 eV, and an optical one of 0.75 eV. A zero can also be false where the real crystal has a lower symmetry."}, "notes": ["The remaining notes are on the crystal's structure and ground state.", "r²SCAN puts grey tin, the reference for Sn, about 0.1 eV per atom too far below white tin, the metal (against the real difference in Mehl et al., arXiv:2010.07168). So a metal's formation energy can be about 0.1 eV too high for each Sn atom, as our fit to measured intermetallics also finds, with a wide scatter. That changes its energy above the hull only where elemental Sn is a competing phase."], "values": {"band_gap_eV": 0.0, "band_gap_with_spin_orbit_eV": null}, "structure": {"cell": {"a": 3.717, "c": 11.832}, "sites": [["Ir", "4e", 0, 0, 0.3745], ["Sn", "2a", 0, 0, 0], ["Si", "4d", 0, 0.5, 0.25]], "relaxed_in": "r²SCAN", "starting_structure": "a calculated one from the Alexandria database"}, "ground_state": {"method": "r²SCAN", "program": "dft", "energy_above_hull_meV_per_atom": 124, "band_gap_eV": 0.0, "band_gap_with_spin_orbit_eV": 0.0, "magnetic_order": "none"}, "notes_on_the_results": {"notes": ["HSE06 with spin–orbit coupling wasn't run, since so plain a metal would have no gap with it either."]}, "run_times": {"this_property": ["HSE06 single point with band energies (5 atoms, 243 k-points, bands at 7 k-points): 10 s on 16 vCPUs (AMD EPYC)."]}}